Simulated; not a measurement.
{"formula": "KLiSO4", "space_group": "P31c", "property": "piezoelectric response", "method": {"name": "r²SCAN, from the Berry phases and stresses of strained cells, the Born charges and the vibrations at Γ, at 0 K", "program": "dft", "known_error": "In our tests of r²SCAN on three crystals like wurtzite, d₃₃ was 2 to 20% from the measured one, and a soft crystal's coefficients, or those whose electrons' and atoms' parts largely cancel, can be much further off."}, "notes": ["The coefficients are the independent ones of one domain, in Voigt's notation, with x along a and y in the plane of a and b. e is for a held strain, and d for a free crystal. Both change sign in the inverted crystal.", "The remaining notes are on the crystal's structure and ground state.", "The gap in r²SCAN is typically 20 to 30% too narrow, by our tests."], "caution": "Some of these results are doubtful; see the notes after them.", "values": {"largest_longitudinal_e_C_per_m2": 0.21, "largest_longitudinal_d_pC_per_N": null, "largest_shear_d_pC_per_N": null, "size_of_hydrostatic_d_pC_per_N": 0.9, "largest_longitudinal_g_mV_m_per_N": null, "largest_thickness_coupling_k2_percent": 1.1, "largest_shear_thickness_coupling_k2_percent": 2.6, "largest_clamped_film_e31f_C_per_m2": 0.18, "largest_harvesting_figure_GPa": 0.69, "e_C_per_m2": {"e11": 0.09, "e15": 0.1, "e31": 0.11, "e33": -0.21}, "d_pC_per_N": null, "elastic_constants_GPa": {"C11": 50.3, "C12": 38.6, "C13": 24.4, "C33": 84.6, "C44": 23.4, "C15": 5.9}}, "structure": {"cell": {"a": 5.11, "c": 8.706}, "sites": [["K", "2a", 0, 0, 0], ["Li", "2b", "1/3", "2/3", 0.1872], ["S", "2b", "1/3", "2/3", 0.7984], ["O", "2b", "1/3", "2/3", 0.9685], ["O", "6c", 0.0575, 0.3945, 0.7432]], "relaxed_in": "r²SCAN", "starting_structure": "a calculated one from the Materials Project"}, "ground_state": {"method": "r²SCAN", "program": "dft", "energy_above_hull_meV_per_atom": 0, "magnetic_order": "none"}, "notes_on_the_results": {"notes": ["Strain coefficients, for a free crystal, as calculated but too unsure to count: d₁₁ = 7.4, d₁₅ = 0.6, d₃₁ = 2.3 and d₃₃ = −3.8 pC/N.", "The longitudinal e is largest in size along c, at −0.21 C/m². Of that, −0.21 comes from the electrons with the atoms held, and 0.00 from the atoms' shifts.", "A plate's most nearly longitudinal thickness vibration has a coupling k² of up to 1.1%, with the plate's normal along c. Along it, the static permittivity with the cell held is 5.2, and the stiffness against stretching is 85 GPa. A shear thickness vibration's k² is up to 2.6%, with the normal along (x, y, z) = (0.62, 0.00, 0.79). Its motion is along (x, y, z) = (0.83, 0.00, −0.55), with an e of 0.17 C/m² in size and a stiffness at zero field of 22.6 GPa. The static permittivity along that normal is 5.2.", "In a film that its substrate holds in the plane, the transverse coefficient e₃₁,f, which is the charge on its faces for a stretch in the plane, is up to 0.18 C/m² in size, with the film's normal along (x, y, z) = (−0.62, −0.62, 0.47). With that normal, e₃₁,f is −0.18 C/m² for a stretch along (x, y, z) = (0.68, −0.15, 0.71), against −0.03 for one across that. Of the −0.18, +0.03 comes from the electrons with the atoms held, and −0.21 from the atoms' shifts, which follow the vibration at 415 cm⁻¹ (56% Li and 43% O, by kinetic energy). The harvesting figure e₃₁,f²/ε is up to 0.69 GPa, with the normal along (x, y, z) = (−0.84, 0.00, 0.54), where the film's relative permittivity is 5.2.", "The strain coefficients d are too unsure to count one by one, since together they would change by more than a quarter with C₁₁, C₂₂, … C₆₆ each 1 GPa stiffer and the vibrations stiffer by their likely error. Most of that change comes from the vibrations, the lowest of which is at 40 cm⁻¹. So stiffened, the largest longitudinal d would be 5.1 pC/N, a plate's largest voltage coefficient g would be 111 mV m/N and the largest shear coefficient would be 9.2 pC/N. The hydrostatic coefficient, which is the polarisation that an equal pressure on all sides gives, is less sensitive, and is 0.9 pC/N in size. For a field along the polar axis, in whichever sense gives the larger result, the least of the three principal strain coefficients is −2.3 pC/N.", "Those oversensitive figures came out as follows: the largest longitudinal d 7.5 pC/N, a plate's largest g 161.4 mV m/N and the largest shear coefficient 14.7 pC/N."]}, "run_times": {"this_property": ["r²SCAN DFPT Γ-point phonons, permittivity and Born charges with their ground state (14 atoms, 48 k-points, further k-points of its own for the field's response): 17 s on 16 vCPUs (AMD EPYC).", "r²SCAN single point with Berry-phase polarisation, 5 runs (14 atoms, 75 k-points): 9 to 17 s each on 4 vCPUs, summing to 74 s.", "Together these used 9.5 vCPU-minutes."]}}